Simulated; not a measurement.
{"formula": "Sr2CuFeO3S", "space_group": "P4/nmm", "property": "orbital make-up of the electronic states", "method": {"name": "r²SCAN, with Löwdin's projections of the states", "program": "our DFT code", "known_error": "In our tests on 61 crystals, our DFT code and VASP agreed within 0.05 eV on a centre and 1 point on a share nine times in ten, but another choice of orbitals often changes a share by 10 to 60% of itself, and typically moves a centre by 0.1 eV, or by 0.3 for an early metal's d and 0.7 for a metal's p."}, "notes": ["Our DFT code projects the states on free atoms' orbitals, made orthogonal by Löwdin's method, and our own script averages over energy, so counts and shares are approximate.", "A shell's centre is the mean energy of the middle 80% of its filled states, over all its element's atoms, and its marks are the means around their 10% and 90% points. Its count includes its share of the bonds, so a formally empty shell has one too.", "What a shell has below the lowest energy that is counted, as in the 2s bands of N, O and F, is left out, so its count can be short.", "Energies are from the valence-band top, and states are counted down to −12 eV. A shell may have gaps between its marks, so its centre is a mean and needn't be a level. Weight in a distant band can pull a mark far out, and the centre too.", "The shares of the highest filled and the lowest empty state are means over any states that are degenerate with them. Those within 0.3 eV can differ, since a flatter band nearby can outweigh that state.", "The rest of the states lies in shells that aren't named, such as most elements' outer s, or in no orbital, as between the atoms. Most metals' empty p shells aren't projected on, so their neighbours' counts and shares take in part of that weight.", "The empty d shell of Sr is projected on for the shares, and not for the counts.", "The d shell of Sr is wide enough to take in part of the neighbours' states, so its weight in the filled states can be too high.", "The remaining notes are on the crystal's structure and ground state.", "r²SCAN can choose the wrong magnetic order, or give one to a crystal that really has none."], "caution": "The crystal's structure or ground state is in some doubt; see the notes after the results.", "values": {"filled_shells": {"Cu 3d": {"electrons_per_atom": 9.8, "centre_eV": -2.03, "lower_mark_eV": -3.9, "upper_mark_eV": -0.8}, "Fe 3d": {"electrons_per_atom": 5.9, "centre_eV": -4.92, "lower_mark_eV": -6.6, "upper_mark_eV": -1.8}, "O 2p": {"electrons_per_atom": 5.2, "centre_eV": -3.82, "lower_mark_eV": -6.2, "upper_mark_eV": -2.1}, "S 3p": {"electrons_per_atom": 5.2, "centre_eV": -3.84, "lower_mark_eV": -5.7, "upper_mark_eV": -0.7}}, "shares_within_0.3_eV_of_the_valence_band_top_percent": {"Cu 3d": 49, "S 3p": 45, "Sr 4d": 3, "O 2p": 1, "the rest": 2}, "shares_within_0.3_eV_of_the_conduction_band_bottom_percent": {"Fe 3d": 82, "O 2p": 14, "Sr 4d": 3, "the rest": 2}, "shares_of_the_highest_filled_state_percent": {"S 3p": 50, "Cu 3d": 47, "Sr 4d": 2, "O 2p": 1, "the rest": 1}, "shares_of_the_lowest_empty_state_percent": {"Fe 3d": 80, "O 2p": 14, "Sr 4d": 5, "the rest": 1}}, "structure": {"origin_choice": 2, "cell": {"a": 3.883, "c": 15.687}, "sites": [["Sr", "2c", 0.25, 0.25, 0.1841], ["Sr", "2c", 0.25, 0.25, 0.4117], ["Cu", "2a", 0.75, 0.25, 0], ["Fe", "2c", 0.25, 0.25, 0.6898], ["O", "2c", 0.25, 0.25, 0.5688], ["O", "4f", 0.75, 0.25, 0.2883], ["S", "2c", 0.25, 0.25, 0.9102]], "relaxed_in": "r²SCAN", "starting_structure": "a calculated one from the Materials Project"}, "ground_state": {"method": "r²SCAN", "program": "our DFT code", "energy_above_hull_meV_per_atom": 0, "magnetic_order": "antiferromagnetic"}, "notes_on_the_results": {"notes": ["The remaining notes are on the crystal's structure and ground state.", "Without a U, the gap in r²SCAN of a compound with moments on an open d shell can be several times too narrow."]}, "run_times": {"this_property": ["Our DFT code, r²SCAN single point with density of states, 2 runs (32 atoms, 108 k-points, 400-point k-mesh for the density of states, spin-polarised): 1.8 min each on 16 vCPUs (AMD EPYC).", "Of these, the runs added for the analysis of the shells used 29 vCPU-minutes.", "Of these, the runs added for the analysis of the band edges used 28 vCPU-minutes."]}}